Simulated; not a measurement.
{"formula": "LaPdCu2Ga2", "space_group": "Cmmm", "property": "plasma frequency and Fermi velocity", "method": {"name": "r²SCAN", "program": "The DFT code and BoltzTraP2 26.3.1", "known_error": "In our tests on 28 metals, its plasma frequencies missed the measured ones by 13% in the median and were mostly too high, most of all in the magnets Fe and FeSn, at 1.7 and 2.6 times the measured."}, "notes": ["BoltzTraP2 interpolated the bands from 860 irreducible k-points. The sums over the Fermi surface are at 300 K, without spin–orbit coupling. The plasma frequency is Drude's, unscreened. All electrons are taken to have one mean free path λ, which isn't calculated. Correlations that make electrons heavier are left out."], "values": {"plasma_frequency_eV": 4.99, "rms_fermi_velocity_1e5_m_per_s": 5.59, "resistivity_times_mean_free_path_1e-16_ohm_m2": 11.8, "lowest_plasma_frequency_eV": 4.03, "highest_plasma_frequency_eV": 6.13, "resistivity_times_mean_free_path_along_best_axis_1e-16_ohm_m2": 8.49, "resistivity_times_mean_free_path_along_worst_axis_1e-16_ohm_m2": 15.9}, "structure": {"cell": {"a": 5.258, "b": 9.979, "c": 3.952}, "sites": [["La", "2a", 0, 0, 0], ["Pd", "2c", 0.5, 0, 0.5], ["Cu", "4f", 0.25, 0.25, 0.5], ["Ga", "4i", 0, 0.3206, 0]], "relaxed_in": "r²SCAN", "starting_structure": "a calculated one from the Open Quantum Materials Database"}, "ground_state": {"method": "r²SCAN", "program": "dft", "energy_above_hull_meV_per_atom": 81, "magnetic_order": "none"}, "notes_on_the_results": {"notes": ["The plasma frequency is 6.13 eV along c, 4.57 along a and 4.03 along b, with a root mean square of 4.99. On their own k-mesh, these sums have 0.53 states per eV and atom at the Fermi level.", "The resistivity times λ is 8.49 × 10⁻¹⁶ Ω m² along c, 13.8 along a and 15.9 along b, with a harmonic mean of 11.8."]}, "run_times": {"this_property": ["r²SCAN single point with band energies (6 atoms, 420 k-points, bands at 137 k-points): 16 s on 4 vCPUs (AMD EPYC).", "r²SCAN single point with band energies, 4 runs (6 atoms, 420 k-points): from 7 s (bands at 336 k-points) to 12 s (bands at 320 k-points) on 16 vCPUs (AMD EPYC), summing to 39 s.", "BoltzTraP2, band interpolation and Boltzmann transport, 3 runs (6 atoms): from 5 s (5 bands, 137 irreducible k-points) to 8 s (4 bands, 860 irreducible k-points) on 4 vCPUs (AMD EPYC), summing to 18 s.", "Together these used 13 vCPU-minutes."]}}